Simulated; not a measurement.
{"formula": "Nd2Fe12P7", "space_group": "P-6", "property": "electric field gradients and quadrupole couplings", "method": {"name": "r²SCAN", "program": "our DFT code", "known_error": "In our tests on 74 crystals, none a known magnet or with a U, 83 quadrupole couplings lay typically 10% from the measured ones, but small ones can be far off, and in four salts with nearly degenerate d orbitals Fe's Mössbauer splittings were mostly 1.6 to 3 times too large."}, "notes": ["The gradients are for atoms at rest. Vzz is the tensor's principal value of largest size. A site's number counts its element's sites in the structure's order.", "In our tests on five metals of lanthanides with 4f in the core, each relaxed in both codes, our DFT code's and VASP's gradients at atoms other than the lanthanide and Pt differed by up to a quarter, and small ones and their asymmetries by more.", "The remaining notes are on the crystal's structure and ground state.", "Nd is calculated as trivalent, with its 4f electrons held in the core, so their moment and levels are left out. Its PAW file is pslibrary's, regenerated with an added f projector that was set by agreement with VASP.", "r²SCAN puts the magnetic metals Cr, Fe and Co too low in energy beside many of their compounds, so one that has been made can seem unstable, most of all where that element is among its competing phases.", "r²SCAN can give a metal moments that are too large, or that the real one lacks, and can choose the wrong order."], "caution": "Some of these results are doubtful; see the notes after them.", "structure": {"cell": {"a": 9.393, "c": 3.624}, "sites": [["Nd", "1a", 0, 0, 0], ["Nd", "1d", "1/3", "2/3", 0.5], ["Fe", "3j", 0.0919, 0.3791, 0], ["Fe", "3j", 0.3982, 0.2207, 0], ["Fe", "3k", 0.0618, 0.7703, 0.5], ["Fe", "3k", 0.548, 0.1163, 0.5], ["P", "1e", "2/3", "1/3", 0], ["P", "3j", 0.071, 0.621, 0], ["P", "3k", 0.2671, 0.059, 0.5]], "relaxed_in": "r²SCAN", "starting_structure": "a measured one from the Crystallography Open Database"}, "values": {"sites": {"Nd1": {"Vzz_1e21_V_per_m2": null}, "Nd2": {"Vzz_1e21_V_per_m2": null}, "Fe1": {"Vzz_1e21_V_per_m2": 2.95, "asymmetry": 0.48}, "Fe2": {"Vzz_1e21_V_per_m2": -1.94, "asymmetry": 0.69}, "Fe3": {"Vzz_1e21_V_per_m2": -2.05, "asymmetry": 0.92}, "Fe4": {"Vzz_1e21_V_per_m2": -3.82, "asymmetry": 0.43, "Vzz_axis": "at right angles to c"}, "P1": {"Vzz_1e21_V_per_m2": 4.51, "asymmetry": 0.62}, "P2": {"Vzz_1e21_V_per_m2": 2.58, "asymmetry": 0.47}, "P3": {"Vzz_1e21_V_per_m2": -1.58, "asymmetry": 0.67}}}, "ground_state": {"method": "r²SCAN", "program": "our DFT code", "energy_above_hull_meV_per_atom": 69, "magnetic_order_without_4f_moments": "antiferromagnetic", "kind_of_order_is_decided_in_this_method": false}, "notes_on_the_results": {"notes": ["In 10²¹ V/m², Vzz comes out as +2.04 (asymmetry 0.71) at Nd1 and +1.8 (asymmetry 0.53) at Nd2. That isn't given as a value, since the 4f electrons are frozen as a round shell, which leaves out their own gradient.", "By Löwdin's projections, Fe1's d orbitals hold 6.80 electrons, and dxy + dx²−y² − (dxz + dyz)/2 − dz² is +0.08, with z along the axis of Vzz; Fe3's d orbitals hold 6.85 electrons, and dxy + dx²−y² − (dxz + dyz)/2 − dz² is −0.12, with z along the axis of Vzz; Fe4's d orbitals hold 6.74 electrons, and dxy + dx²−y² − (dxz + dyz)/2 − dz² is −0.10, with z along the axis of Vzz. These counts move charge from anions to cations, so they compare only between sites with like neighbours, and to about 0.03 electron. A positive imbalance makes Vzz more positive, but uneven p orbitals, which aren't counted, often outweigh it.", "At P1, P2 and P3, a coarser mesh of k-points may change the gradient by up to a quarter, or by 0.04 × 10²¹ V/m² where it is small.", "The gradients are those of the magnetic state, whose order, uneven filling of the orbitals or slight distortion can give a site a gradient or an asymmetry that the structure's symmetry forbids. Where it makes a site's atoms differ, the largest is given. Vzz runs from −2.36 to +2.95 at Fe1, from −1.94 to +1.69 at Fe2, from −2.05 to +1.80 at Fe3, from −3.82 to −1.94 at Fe4, from −2.57 to +2.58 at P2 and from −1.58 to +1.40 at P3.", "Where the asymmetry is near 1, Vzz's sign and axis say little.", "The remaining notes are on the crystal's structure and ground state.", "An atom of Fe has a shortest bond of 2.46 Å, against 2.31 in the starting structure. So it may have ended in a higher spin state than the real crystal's, and then the structure, moments and gap aren't the real one's.", "The magnetic order is undecided, since the lowest states are too close to rank with confidence.", "A non-collinear magnetic order, of which none was calculated, is likely to be lower.", "In its magnetic order, a distortion strains the crystal by up to 0.4% and shifts atoms by up to 0.09 Å, which is averaged out in the structure that is given."]}, "run_times": {"this_property": ["Our DFT code, r²SCAN single point with electric field gradients, 2 runs (42 atoms, spin-polarised): 4.2 min (96 k-points) and 14 min (192 k-points) on 16 vCPUs (AMD EPYC).", "Our DFT code, r²SCAN single point (42 atoms, 252 k-points, spin-polarised): 16 min on 16 vCPUs (AMD EPYC).", "Together these used 9.3 vCPU-hours."]}}